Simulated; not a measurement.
{"formula": "Sr2Pd5Ge3", "space_group": "Ibam", "property": "orbital make-up of the electronic states", "method": {"name": "r²SCAN, with Löwdin's projections of the states", "program": "our DFT code", "known_error": "In our tests on 61 crystals, our DFT code and VASP agreed within 0.05 eV on a centre and 1 point on a share nine times in ten, but another choice of orbitals often changes a share by 10 to 60% of itself, and typically moves a centre by 0.1 eV, or by 0.3 for an early metal's d and 0.7 for a metal's p."}, "notes": ["Our DFT code projects the states on free atoms' orbitals, made orthogonal by Löwdin's method, and our own script averages over energy, so counts and shares are approximate.", "A shell's centre is the mean energy of the middle 80% of its filled states, over all its element's atoms, and its marks are the means around their 10% and 90% points. Its count includes its share of the bonds, so a formally empty shell has one too.", "Energies are from the Fermi level, and states are counted down to −12 eV, or −17 for Ge 4s and Ge 4p. A shell may have gaps between its marks, so its centre is a mean and needn't be a level. Weight in a distant band can pull a mark far out, and the centre too.", "Densities of states are of both spins, and are converged to about 5%, except beside narrow peaks and in dips. Those at the Fermi level are averaged over about 0.1 eV, so beside a steep edge they take in its tail.", "The rest of the states lies in shells that aren't named, such as most elements' outer s, or in no orbital, as between the atoms. Most metals' empty p shells aren't projected on, so their neighbours' counts and shares take in part of that weight.", "The empty d shell of Sr is projected on for the shares, and not for the counts.", "The d shell of Sr is wide enough to take in part of the neighbours' states, so its weight at the Fermi level can be too high."], "values": {"filled_shells": {"Pd 4d": {"electrons_per_atom": 9.4, "centre_eV": -3.25, "lower_mark_eV": -4.7, "upper_mark_eV": -1.7}, "Ge 4s": {"electrons_per_atom": 1.5, "centre_eV": -8.87, "lower_mark_eV": -10.0, "upper_mark_eV": -2.6}, "Ge 4p": {"electrons_per_atom": 3.0, "centre_eV": -3.21, "lower_mark_eV": -5.1, "upper_mark_eV": -0.4}}, "states_at_the_fermi_level_per_eV_per_atom": 0.46, "mean_states_per_eV_per_atom_in_ranges_from_the_fermi_level": {"−1.5 to 0 eV": 0.48, "−0.3 to 0 eV": 0.52, "0 to 0.3 eV": 0.49, "0 to 1.5 eV": 0.43}, "shares_at_the_fermi_level_percent": {"Ge 4p": 38, "Pd 4d": 30, "Sr 4d": 16, "Ge 4s": 4, "the rest": 11}, "states_at_the_fermi_level_per_eV_per_atom_of_its_element": {"Sr 4d": 0.37, "Pd 4d": 0.28, "Ge 4s": 0.067, "Ge 4p": 0.59}}, "structure": {"cell": {"a": 9.78, "b": 12.586, "c": 6.485}, "sites": [["Sr", "8j", 0.2491, 0.3691, 0], ["Pd", "4a", 0, 0, 0.25], ["Pd", "8g", 0, 0.234, 0.25], ["Pd", "8j", 0.1256, 0.613, 0], ["Ge", "4b", 0.5, 0, 0.25], ["Ge", "8j", 0.1221, 0.1226, 0]], "relaxed_in": "r²SCAN", "starting_structure": "a calculated one from the Alexandria database"}, "ground_state": {"method": "r²SCAN", "program": "our DFT code", "energy_above_hull_meV_per_atom": 25, "magnetic_order": "none"}, "notes_on_the_results": {"notes": ["Within 1.5 eV of the Fermi level the density of states, per eV and atom and averaged over about 0.1 eV, is highest (0.60) at the lower end of that range. Within 1.5 eV of the Fermi level it is lowest (0.34) at +1.25 eV."]}, "run_times": {"this_property": ["Our DFT code, r²SCAN single point with density of states, 2 runs (20 atoms, 7×7×7 k-mesh, 12×12×12 k-mesh for the density of states): 1.8 to 2.4 min each on 16 vCPUs (AMD EPYC).", "Of these, the runs added for the analysis of the shells (methods run: r²SCAN) used 38 vCPU-minutes.", "Of these, the runs added for the analysis of the Fermi level (methods run: r²SCAN) used 29 vCPU-minutes.", "A calculation may also rest on runs that weren't added for it."]}}